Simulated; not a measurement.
{"material": "ScCo on AlGaAs₂(110)", "family": "metallic compounds on III–V and II–VI semiconductors", "design": {"semiconductor": "AlGaAs2", "face": "(110)", "contact": "ScCo"}, "name": "ScCo on AlGaAs₂(110)", "semiconductor": "AlGaAs2", "semiconductor_face": "(110)", "contact": "ScCo", "contact_structure": "relaxed from COD 1523971", "contact_space_group": "Pm-3m", "spin": "none, so any magnetic order is left out", "terminating_element": null, "segregated_element": null, "method": "Periodic cells of alternating semiconductor and contact, each with two interfaces and its own orientation of the contact, which takes the strain. The learned potential PET-MAD chose each cell's endings and arrangement. Our DFT code then relaxed all but the semiconductor's middle in r²SCAN (PAW, 480 eV). A barrier joins r²SCAN's Fermi level to the bulk's HSE06 band edges through the electrostatic potential in that middle, with spin–orbit coupling in the valence edge. It and the interface energy are means of the cell's two interfaces. The interface energy is against the bulk semiconductor and the strained contact, whose strain energy is the learned potential's, at the chemical potentials given, which are in the middle of any range that is left free, and against the pure element for any added atoms. That with no reservoir has each cell at the potentials that favour it least, of those that the two crystals allow with the difference between the two mixed elements held as given. A relaxation has settled once its forces are under 0.12 eV/Å and the next step promises under 0.03 eV, or once they are under 0.35 eV/Å and two steps have gained under 0.03 eV.", "check_against_measurements": {"summary": "This method failed its comparison with measurements on such contacts. Against 47 published barriers of cleanly laid contacts on III–V crystals, nearly all pure metals and two on an antimony-covered face, it was 0.30 eV off (root mean square), and 0.19 eV too low on average. The difference between two contacts on one crystal was 0.22 eV off, which is worse than the 0.17 eV of predicting none, though the difference between two semiconductors under one metal did beat that. These compounds, the ordered alloys and interface energies are unchecked. So these values are this method's, and aren't known to be a real contact's.", "properties": {}}, "notes": ["arsenic's chemical potential is against its layers as r²SCAN relaxed them, which lie much further apart than in grey arsenic", "every interface is clean and at 0 K; the search lets the outer 3 to 4 Å of each crystal mix, which for a reactive metal can take up most or all of the contact, as that may be only 11 Å thick", "the search is short and can miss the lowest arrangement, and the barriers have no image lowering or band bending", "the k-mesh is shifted to leave out the zone's centre, so states at a band's very edge aren't sampled; a negative barrier means that the Fermi level lies in the band, and its size is rough", "VASP supplied the band edges' small steps from the k-mesh to the true extrema, and the spin–orbit shift", "the two mixed elements' chemical potentials differ as the energies of formation of AlAs and GaAs do, or as nearly as the contact allows", "AlGaAs₂ is an ordered crystal, which stands for the alloy with equal parts", "a parent compound's calculated gap is 0.2 to 0.4 eV too narrow, so this crystal's is probably narrower than the real alloy's"], "caution": "Some of these results are doubtful; see the notes after them.", "electron_barrier_eV": 0.66, "hole_barrier_eV": 1.07, "hse06_band_gap_eV": 1.74, "interface_energy_J_per_m2": -0.07, "interface_energy_with_no_reservoir_J_per_m2": 0.29, "values_are": "means over the cells", "cells_without_a_result": 0, "barrier_standard_error_eV": 0.08, "barrier_standard_error_is": "from the 0.14 eV by which such a contact's cells usually scatter", "chemical_potentials_against_the_elements_eV": {"Al": -0.79, "Ga": -0.45, "As": -0.45, "Sc": -0.32, "Co": -0.32}, "cells": [{"contact_face": "(210)", "contact_strains_percent": [4.4, -1.0], "area_angstrom2": 68.3, "formula": "Al21As47Co26Ga23Sc31", "electron_barrier_eV": 0.78, "hole_barrier_eV": 0.96, "interface_energy_J_per_m2": -0.1, "k_mesh": [4, 4, 1], "largest_force_eV_per_angstrom": 0.075, "relaxation_settled": true, "thickest_mixed_layer_angstrom": 3.4, "contact_atoms": 57, "contact_atoms_over_3.6_angstrom_from_the_semiconductors": 23, "structure_from_the_learned_potential": {"lattice_angstrom": [[4.015, 5.667, 0.0], [-8.029, 5.667, 0.0], [-3.363, 0.984, 43.477]], "species": ["Sc", "Sc", "Sc", "Co", "Co", "Co", "Ga", "Sc", "Sc", "Co", "Co", "Ga", "Ga", "Co", "As", "As", "Sc", "Sc", "As", "Sc", "Sc", "As", "Sc", "As", "Al", "As", "Al", "Al", "As", "As", "As", "Ga", "As", "Ga", "Ga", "Al", "Al", "Al", "As", "As", "As", "Ga", "As", "Ga", "As", "Ga", "As", "Al", "Al", "Al", "As", "As", "As", "Ga", "As", "Ga", "As", "Ga", "As", "Al", "Al", "Al", "As", "As", "As", "Ga", "As", "Ga", "As", "Ga", "As", "Al", "Al", "Al", "As", "As", "As", "Ga", "As", "Ga", "As", "Ga", "As", "As", "As", "As", "Al", "Al", "Al", "Ga", "Ga", "Ga", "As", "As", "As", "As", "Al", "Al", "As", "As", "Al", "Sc", "Ga", "As", "Sc", "Ga", "As", "Sc", "Co", "As", "Co", "As", "Sc", "Sc", "Sc", "Co", "Co", "Co", "Sc", "Sc", "Sc", "Co", "Co", "Co", "Sc", "Sc", "Sc", "Co", "Co", "Co", "Sc", "Sc", "Sc", "Co", "Co", "Co", "Sc", "Sc", "Sc", "Co", "Co", "Co", "Sc", "Sc", "Sc", "Co", "Co", "Co"], "cartesian_positions_angstrom": [[2.186, 6.323, -18.717], [-0.483, 8.234, -18.632], [-3.287, 9.88, -18.562], [-1.82, 3.353, -18.138], [-7.274, 6.898, -17.898], [-4.81, 5.23, -17.656], [-4.877, 7.655, -17.488], [0.786, 3.939, -17.193], [-2.076, 6.164, -17.116], [0.662, 6.845, -16.697], [3.103, 5.366, -16.48], [-3.314, 3.751, -16.353], [-1.113, 2.096, -16.289], [-1.556, 8.703, -16.158], [-6.667, 5.176, -16.15], [1.352, 5.319, -14.968], [-4.142, 9.025, -14.858], [-4.521, 5.56, -14.619], [-2.228, 7.137, -14.357], [-1.114, 4.395, -14.357], [0.368, 7.736, -14.244], [-6.15, 7.603, -14.101], [-0.422, 0.814, -13.96], [-3.97, 4.202, -12.265], [-2.048, 8.476, -12.151], [-3.968, 10.061, -12.179], [-6.023, 8.673, -11.947], [-1.876, 2.785, -11.955], [-0.015, 4.393, -11.937], [-2.06, 7.103, -10.096], [-5.974, 7.094, -10.055], [-4.014, 5.598, -10.114], [2.017, 7.057, -9.974], [-3.967, 11.359, -10.034], [-0.045, 5.721, -9.945], [-2.028, 8.487, -8.043], [-6.005, 8.49, -8.026], [-1.996, 2.847, -7.999], [-4.022, 4.224, -8.067], [-4.008, 9.913, -8.046], [0.009, 4.241, -8.005], [-4.015, 5.667, -6.022], [-2.007, 7.089, -6.022], [4.015, 5.667, -6.022], [-6.022, 7.089, -6.022], [0.0, 5.667, -6.022], [-2.007, 1.422, -6.022], [-2.007, 8.5, -4.015], [2.007, 2.833, -4.015], [-2.007, 2.833, -4.015], [-4.015, 4.245, -4.015], [-4.015, 9.911, -4.015], [0.0, 4.245, -4.015], [-4.015, 5.667, -2.007], [-2.007, 7.089, -2.007], [4.015, 5.667, -2.007], [-6.022, 7.089, -2.007], [0.0, 5.667, -2.007], [-2.007, 1.422, -2.007], [-2.007, 8.5, 0.0], [-6.022, 8.5, 0.0], [-2.007, 2.833, 0.0], [-4.015, 4.245, 0.0], [-4.015, 9.911, 0.0], [0.0, 4.245, 0.0], [-4.015, 5.667, 2.007], [-2.007, 7.089, 2.007], [4.015, 5.667, 2.007], [-6.022, 7.089, 2.007], [0.0, 5.667, 2.007], [-2.007, 1.422, 2.007], [-2.007, 8.5, 4.015], [-6.022, 8.5, 4.015], [-2.007, 2.833, 4.015], [-4.015, 4.245, 4.015], [-4.015, 9.911, 4.015], [0.0, 4.245, 4.015], [-4.015, 5.667, 6.022], [-2.007, 7.089, 6.022], [4.015, 5.667, 6.022], [-6.022, 7.089, 6.022], [0.0, 5.667, 6.022], [-2.007, 1.422, 6.022], [-4.013, 4.254, 7.988], [-4.011, 9.891, 8.039], [-0.011, 4.226, 8.052], [-1.991, 8.512, 8.001], [-2.015, 2.816, 8.036], [-6.039, 8.488, 8.068], [-4.047, 5.768, 9.896], [-3.946, 11.277, 10.068], [-0.021, 5.614, 10.082], [-1.987, 7.078, 9.99], [2.031, 6.967, 10.016], [-6.057, 7.159, 10.161], [-4.03, 4.339, 11.796], [-2.077, 2.81, 11.884], [-1.934, 8.555, 11.924], [-3.98, 9.961, 12.162], [-0.08, 4.345, 12.233], [-6.06, 8.545, 12.284], [-2.378, 5.116, 13.648], [-0.904, 7.517, 14.097], [-2.442, 2.367, 14.336], [-3.685, 8.729, 14.464], [-6.427, 7.756, 14.775], [-4.302, 6.187, 15.138], [0.548, 4.946, 15.1], [-2.029, 6.299, 15.844], [3.044, 4.693, 16.103], [0.241, 7.05, 16.226], [-1.77, 8.713, 16.33], [-3.286, 3.99, 16.535], [-0.896, 1.935, 16.515], [-6.361, 5.683, 16.721], [1.563, 2.756, 17.222], [-0.906, 4.665, 17.32], [-3.886, 6.439, 17.514], [1.421, 5.379, 18.12], [-3.926, 8.938, 18.144], [-1.183, 7.102, 18.328], [-2.641, 2.327, 18.673], [-5.367, 4.167, 18.699], [-0.028, 0.406, 18.672], [-2.86, 4.895, 19.435], [-5.581, 6.81, 19.477], [-0.147, 3.029, 19.357], [-0.243, 5.64, 20.198], [-3.0, 7.56, 20.163], [2.398, 3.807, 20.111], [-0.385, 8.356, 20.862], [-3.092, 10.223, 20.81], [2.277, 6.462, 20.801], [-1.858, 3.415, 21.452], [-4.561, 5.324, 21.474], [0.777, 1.532, 21.491], [-2.015, 6.085, 22.136], [-4.68, 7.975, 22.175], [0.656, 4.137, 22.137], [0.552, 6.771, 22.834], [-2.127, 8.792, 22.811], [3.166, 4.934, 22.845], [-3.532, 3.854, 23.495], [-6.266, 5.778, 23.548], [-0.971, 1.862, 23.529], [-1.051, 4.509, 24.21], [-3.739, 6.499, 24.261], [1.56, 2.656, 24.252]]}, "structure_relaxed_in_r2scan": {"lattice_angstrom": [[4.015, 5.667, 0.0], [-8.029, 5.667, 0.0], [-3.357, 0.967, 43.476]], "species": ["Sc", "Sc", "Sc", "Co", "Co", "Co", "Ga", "Sc", "Sc", "Co", "Co", "Ga", "Ga", "Co", "As", "As", "Sc", "Sc", "As", "Sc", "Sc", "As", "Sc", "As", "Al", "As", "Al", "Al", "As", "As", "As", "Ga", "As", "Ga", "Ga", "Al", "Al", "Al", "As", "As", "As", "Ga", "As", "Ga", "As", "Ga", "As", "Al", "Al", "Al", "As", "As", "As", "Ga", "As", "Ga", "As", "Ga", "As", "Al", "Al", "Al", "As", "As", "As", "Ga", "As", "Ga", "As", "Ga", "As", "Al", "Al", "Al", "As", "As", "As", "Ga", "As", "Ga", "As", "Ga", "As", "As", "As", "As", "Al", "Al", "Al", "Ga", "Ga", "Ga", "As", "As", "As", "As", "Al", "Al", "As", "As", "Al", "Sc", "Ga", "As", "Sc", "Ga", "As", "Sc", "Co", "As", "Co", "As", "Sc", "Sc", "Sc", "Co", "Co", "Co", "Sc", "Sc", "Sc", "Co", "Co", "Co", "Sc", "Sc", "Sc", "Co", "Co", "Co", "Sc", "Sc", "Sc", "Co", "Co", "Co", "Sc", "Sc", "Sc", "Co", "Co", "Co", "Sc", "Sc", "Sc", "Co", "Co", "Co"], "cartesian_positions_angstrom": [[2.203, 6.352, -18.688], [-0.469, 8.248, -18.605], [-3.277, 9.895, -18.53], [-1.799, 3.4, -18.144], [-7.247, 6.893, -17.864], [-4.841, 5.252, -17.692], [-4.869, 7.676, -17.47], [0.758, 3.985, -17.229], [-2.097, 6.187, -17.117], [0.67, 6.864, -16.682], [3.081, 5.357, -16.453], [-3.316, 3.785, -16.356], [-1.112, 2.12, -16.308], [-1.564, 8.692, -16.14], [-6.661, 5.158, -16.133], [1.322, 5.287, -14.96], [-4.156, 8.988, -14.855], [-4.52, 5.542, -14.618], [-2.234, 7.123, -14.343], [-1.142, 4.41, -14.422], [0.358, 7.751, -14.266], [-6.123, 7.549, -14.016], [-0.421, 0.792, -14.021], [-3.949, 4.187, -12.249], [-2.046, 8.482, -12.161], [-3.973, 10.053, -12.157], [-6.026, 8.687, -11.928], [-1.865, 2.748, -11.975], [-0.033, 4.365, -11.931], [-2.058, 7.107, -10.098], [-5.972, 7.103, -10.041], [-4.013, 5.602, -10.121], [2.011, 7.05, -9.966], [-3.964, 11.374, -10.031], [-0.05, 5.711, -9.966], [-2.024, 8.489, -8.054], [-6.009, 8.499, -8.027], [-1.996, 2.842, -8.012], [-4.02, 4.235, -8.06], [-4.005, 9.922, -8.041], [0.004, 4.25, -8.003], [-4.015, 5.667, -6.022], [-2.007, 7.089, -6.022], [4.015, 5.667, -6.022], [-6.022, 7.089, -6.022], [0.0, 5.667, -6.022], [-2.007, 1.422, -6.022], [-2.007, 8.5, -4.015], [2.007, 2.833, -4.015], [-2.007, 2.833, -4.015], [-4.015, 4.245, -4.015], [-4.015, 9.911, -4.015], [0.0, 4.245, -4.015], [-4.015, 5.667, -2.007], [-2.007, 7.089, -2.007], [4.015, 5.667, -2.007], [-6.022, 7.089, -2.007], [0.0, 5.667, -2.007], [-2.007, 1.422, -2.007], [-2.007, 8.5, 0.0], [-6.022, 8.5, 0.0], [-2.007, 2.833, 0.0], [-4.015, 4.245, 0.0], [-4.015, 9.911, 0.0], [0.0, 4.245, 0.0], [-4.015, 5.667, 2.007], [-2.007, 7.089, 2.007], [4.015, 5.667, 2.007], [-6.022, 7.089, 2.007], [0.0, 5.667, 2.007], [-2.007, 1.422, 2.007], [-2.007, 8.5, 4.015], [-6.022, 8.5, 4.015], [-2.007, 2.833, 4.015], [-4.015, 4.245, 4.015], [-4.015, 9.911, 4.015], [0.0, 4.245, 4.015], [-4.015, 5.667, 6.022], [-2.007, 7.089, 6.022], [4.015, 5.667, 6.022], [-6.022, 7.089, 6.022], [0.0, 5.667, 6.022], [-2.007, 1.422, 6.022], [-4.011, 4.265, 7.986], [-4.018, 9.898, 8.035], [-0.016, 4.238, 8.045], [-1.994, 8.522, 8.002], [-2.015, 2.817, 8.046], [-6.046, 8.487, 8.077], [-4.042, 5.779, 9.904], [-3.949, 11.268, 10.076], [-0.044, 5.628, 10.08], [-1.995, 7.108, 9.982], [2.026, 6.964, 10.012], [-6.062, 7.16, 10.16], [-4.022, 4.334, 11.784], [-2.092, 2.799, 11.89], [-1.936, 8.571, 11.94], [-3.985, 9.973, 12.188], [-0.091, 4.332, 12.205], [-6.066, 8.555, 12.292], [-2.369, 5.077, 13.674], [-0.95, 7.502, 14.124], [-2.454, 2.32, 14.331], [-3.717, 8.716, 14.495], [-6.464, 7.705, 14.746], [-4.336, 6.166, 15.07], [0.598, 4.917, 15.103], [-2.024, 6.225, 15.877], [3.061, 4.702, 16.129], [0.244, 7.003, 16.24], [-1.806, 8.686, 16.32], [-3.301, 3.997, 16.522], [-0.901, 1.939, 16.51], [-6.342, 5.684, 16.707], [1.623, 2.749, 17.26], [-0.891, 4.62, 17.316], [-3.9, 6.547, 17.46], [1.426, 5.387, 18.118], [-3.901, 8.98, 18.163], [-1.176, 7.09, 18.292], [-2.625, 2.342, 18.668], [-5.354, 4.17, 18.694], [-0.02, 0.406, 18.686], [-2.858, 4.918, 19.4], [-5.554, 6.806, 19.453], [-0.134, 3.032, 19.347], [-0.246, 5.646, 20.187], [-2.988, 7.565, 20.163], [2.394, 3.808, 20.122], [-0.382, 8.361, 20.836], [-3.087, 10.238, 20.824], [2.286, 6.472, 20.803], [-1.856, 3.428, 21.445], [-4.558, 5.329, 21.472], [0.783, 1.539, 21.483], [-2.01, 6.089, 22.142], [-4.676, 7.972, 22.175], [0.663, 4.151, 22.14], [0.558, 6.79, 22.833], [-2.123, 8.78, 22.81], [3.178, 4.95, 22.857], [-3.537, 3.849, 23.496], [-6.27, 5.776, 23.575], [-0.966, 1.88, 23.559], [-1.038, 4.543, 24.193], [-3.725, 6.504, 24.249], [1.582, 2.68, 24.225]]}}, {"contact_face": "(110)", "contact_strains_percent": [4.5, 4.2], "area_angstrom2": 45.5, "formula": "Al14As30Co16Ga15Sc21", "electron_barrier_eV": 0.52, "hole_barrier_eV": 1.22, "interface_energy_J_per_m2": -0.16, "rough_electron_barriers_at_the_semiconductors_upper_and_lower_faces_from_the_field_in_its_middle_eV": [0.61, 0.43], "k_mesh": [6, 4, 1], "largest_force_eV_per_angstrom": 0.113, "relaxation_settled": true, "thickest_mixed_layer_angstrom": 3.3, "contact_atoms": 37, "contact_atoms_over_3.6_angstrom_from_the_semiconductors": 16, "structure_from_the_learned_potential": {"lattice_angstrom": [[0.0, 5.667, 0.0], [-8.029, 0.0, 0.0], [-0.478, 0.911, 42.285]], "species": ["Sc", "Sc", "Co", "Sc", "Co", "Co", "As", "Ga", "As", "Sc", "Co", "Sc", "Sc", "Ga", "Sc", "Al", "Al", "As", "As", "As", "As", "Ga", "Ga", "Al", "Al", "As", "As", "Ga", "As", "Ga", "As", "Al", "Al", "As", "As", "Ga", "As", "Ga", "As", "Al", "Al", "As", "As", "Ga", "As", "Ga", "As", "Al", "Al", "As", "As", "Ga", "As", "Ga", "As", "As", "As", "Al", "Al", "Ga", "Ga", "As", "As", "As", "Al", "Al", "As", "Sc", "Sc", "As", "Ga", "As", "Co", "Co", "Sc", "Sc", "Co", "Sc", "Co", "Co", "Co", "Sc", "Sc", "Sc", "Co", "Co", "Co", "Sc", "Sc", "Sc", "Co", "Co", "Co", "Sc", "Sc", "Sc"], "cartesian_positions_angstrom": [[-3.357, 5.175, -17.461], [-5.879, 3.091, -17.453], [-5.995, 0.312, -17.481], [-0.527, 1.106, -17.348], [-3.556, 2.064, -17.278], [-0.101, 4.241, -17.234], [-1.91, 3.295, -16.279], [-4.84, 1.007, -15.554], [-6.744, 4.93, -15.457], [-7.483, 2.324, -14.713], [-1.978, 1.719, -14.674], [-4.198, 3.409, -14.502], [-1.218, 5.094, -14.351], [-3.63, 0.73, -13.404], [-6.18, 5.745, -12.857], [-1.713, 2.383, -12.473], [-6.085, 2.822, -12.155], [-3.883, 4.291, -11.979], [-0.123, 4.257, -11.953], [-2.006, 1.498, -10.124], [-6.019, 1.383, -10.093], [-3.952, 5.697, -9.946], [-0.078, 5.674, -9.942], [-6.023, 2.809, -8.042], [-1.999, 2.825, -8.04], [-4.014, 4.218, -8.016], [-8.021, 4.22, -8.002], [-4.015, 0.0, -6.022], [-6.022, 1.422, -6.022], [0.0, 0.0, -6.022], [-2.007, 1.422, -6.022], [-6.022, 2.833, -4.015], [-2.007, 2.833, -4.015], [-4.015, 4.245, -4.015], [0.0, 4.245, -4.015], [-4.015, 0.0, -2.007], [-6.022, 1.422, -2.007], [0.0, 0.0, -2.007], [-2.007, 1.422, -2.007], [-6.022, 2.833, 0.0], [-2.007, 2.833, 0.0], [-4.015, 4.245, 0.0], [0.0, 4.245, 0.0], [-4.015, 0.0, 2.007], [-6.022, 1.422, 2.007], [0.0, 0.0, 2.007], [-2.007, 1.422, 2.007], [-6.022, 2.833, 4.015], [-2.007, 2.833, 4.015], [-4.015, 4.245, 4.015], [0.0, 4.245, 4.015], [-4.015, 0.0, 6.022], [-6.022, 1.422, 6.022], [0.0, 0.0, 6.022], [-2.007, 1.422, 6.022], [-4.021, 4.226, 8.016], [-8.03, 4.249, 8.04], [-1.998, 2.842, 8.013], [-6.039, 2.828, 8.03], [-4.016, 5.68, 9.972], [-0.005, 5.599, 10.087], [-1.992, 1.393, 10.018], [-6.042, 1.398, 10.068], [-3.997, 4.394, 12.023], [-2.115, 2.789, 12.003], [-5.961, 2.766, 12.121], [-0.006, 4.244, 12.176], [-5.913, 5.481, 13.639], [-1.955, 4.768, 14.239], [-2.718, 1.882, 14.262], [-5.238, 2.457, 14.558], [-7.729, 5.829, 15.502], [-3.675, 3.238, 16.328], [-6.094, 1.397, 16.504], [-1.099, 2.295, 16.467], [-3.742, 0.369, 16.486], [-1.41, 4.803, 16.607], [-6.242, 3.968, 16.67], [-2.365, 1.203, 18.59], [-7.739, 3.071, 18.606], [-5.016, 5.062, 18.617], [-2.448, 4.029, 18.669], [-7.771, 0.304, 18.512], [-4.97, 2.14, 18.699], [-1.052, 4.979, 20.712], [-6.41, 1.191, 20.642], [-3.676, 3.141, 20.776], [-1.048, 2.174, 20.714], [-6.414, 4.077, 20.642], [-3.665, 0.237, 20.768], [-7.748, 3.082, 22.815], [-5.04, 4.982, 22.798], [-2.376, 1.245, 22.865], [-7.712, 0.258, 22.711], [-5.095, 2.177, 22.688], [-2.347, 4.042, 22.951]]}, "structure_relaxed_in_r2scan": {"lattice_angstrom": [[0.0, 5.667, 0.0], [-8.029, 0.0, 0.0], [-0.514, 0.896, 42.268]], "species": ["Sc", "Sc", "Co", "Sc", "Co", "Co", "As", "Ga", "As", "Sc", "Co", "Sc", "Sc", "Ga", "Sc", "Al", "Al", "As", "As", "As", "As", "Ga", "Ga", "Al", "Al", "As", "As", "Ga", "As", "Ga", "As", "Al", "Al", "As", "As", "Ga", "As", "Ga", "As", "Al", "Al", "As", "As", "Ga", "As", "Ga", "As", "Al", "Al", "As", "As", "Ga", "As", "Ga", "As", "As", "As", "Al", "Al", "Ga", "Ga", "As", "As", "As", "Al", "Al", "As", "Sc", "Sc", "As", "Ga", "As", "Co", "Co", "Sc", "Sc", "Co", "Sc", "Co", "Co", "Co", "Sc", "Sc", "Sc", "Co", "Co", "Co", "Sc", "Sc", "Sc", "Co", "Co", "Co", "Sc", "Sc", "Sc"], "cartesian_positions_angstrom": [[-3.318, 5.2, -17.497], [-5.868, 3.099, -17.438], [-5.908, 0.267, -17.405], [-0.528, 1.149, -17.312], [-3.487, 2.124, -17.346], [-0.116, 4.244, -17.194], [-1.925, 3.341, -16.204], [-4.74, 1.18, -15.533], [-6.82, 5.058, -15.446], [-7.527, 2.405, -14.646], [-2.078, 1.754, -14.627], [-4.253, 3.777, -14.705], [-1.297, 5.188, -14.26], [-3.806, 1.006, -13.226], [-6.22, 5.681, -12.857], [-1.829, 2.45, -12.422], [-5.808, 2.691, -12.179], [-3.81, 4.305, -12.044], [-0.028, 4.093, -11.952], [-2.011, 1.455, -10.108], [-6.035, 1.368, -10.064], [-3.975, 5.676, -9.979], [-0.073, 5.637, -9.997], [-6.029, 2.811, -8.046], [-2.002, 2.815, -8.054], [-4.016, 4.214, -8.017], [-8.029, 4.224, -8.005], [-4.015, 0.0, -6.022], [-6.022, 1.422, -6.022], [0.0, 0.0, -6.022], [-2.007, 1.422, -6.022], [-6.022, 2.833, -4.015], [-2.007, 2.833, -4.015], [-4.015, 4.245, -4.015], [0.0, 4.245, -4.015], [-4.015, 0.0, -2.007], [-6.022, 1.422, -2.007], [0.0, 0.0, -2.007], [-2.007, 1.422, -2.007], [-6.022, 2.833, 0.0], [-2.007, 2.833, 0.0], [-4.015, 4.245, 0.0], [0.0, 4.245, 0.0], [-4.015, 0.0, 2.007], [-6.022, 1.422, 2.007], [0.0, 0.0, 2.007], [-2.007, 1.422, 2.007], [-6.022, 2.833, 4.015], [-2.007, 2.833, 4.015], [-4.015, 4.245, 4.015], [0.0, 4.245, 4.015], [-4.015, 0.0, 6.022], [-6.022, 1.422, 6.022], [0.0, 0.0, 6.022], [-2.007, 1.422, 6.022], [-4.014, 4.236, 8.012], [-8.026, 4.263, 8.034], [-1.992, 2.844, 8.031], [-6.035, 2.836, 8.039], [-4.006, 5.692, 9.977], [0.003, 5.613, 10.093], [-1.985, 1.412, 10.037], [-6.029, 1.409, 10.055], [-3.982, 4.419, 12.024], [-2.11, 2.81, 12.028], [-5.921, 2.791, 12.106], [0.028, 4.225, 12.131], [-5.92, 5.521, 13.646], [-1.884, 4.798, 14.258], [-2.756, 1.857, 14.259], [-5.213, 2.472, 14.564], [-7.723, 5.839, 15.494], [-3.695, 3.195, 16.375], [-6.08, 1.393, 16.483], [-1.105, 2.248, 16.46], [-3.732, 0.318, 16.515], [-1.371, 4.743, 16.596], [-6.292, 3.937, 16.659], [-2.381, 1.204, 18.593], [-7.763, 3.045, 18.601], [-5.015, 5.042, 18.612], [-2.432, 4.021, 18.672], [-7.767, 0.286, 18.489], [-4.993, 2.142, 18.694], [-1.048, 4.99, 20.705], [-6.426, 1.172, 20.642], [-3.679, 3.137, 20.764], [-1.043, 2.157, 20.707], [-6.435, 4.074, 20.641], [-3.682, 0.24, 20.766], [-7.762, 3.087, 22.832], [-5.071, 4.963, 22.792], [-2.359, 1.262, 22.855], [-7.729, 0.26, 22.734], [-5.105, 2.187, 22.673], [-2.348, 4.042, 22.925]]}}, {"contact_face": "(111)", "contact_strains_percent": [4.5, 2.1], "area_angstrom2": 91.0, "formula": "Al24As52Co33Ga24Sc41", "electron_barrier_eV": 0.7, "hole_barrier_eV": 1.04, "interface_energy_J_per_m2": 0.05, "k_mesh": [4, 2, 1], "largest_force_eV_per_angstrom": 0.072, "relaxation_settled": true, "thickest_mixed_layer_angstrom": 2.7, "contact_atoms": 74, "contact_atoms_over_3.6_angstrom_from_the_semiconductors": 34, "structure_from_the_learned_potential": {"lattice_angstrom": [[-8.029, 0.0, 0.0], [-4.015, -11.333, 0.0], [4.08, 2.946, 38.052]], "species": ["Co", "Co", "Co", "Co", "Co", "Sc", "Sc", "Sc", "Sc", "Sc", "Co", "Co", "Co", "As", "As", "Al", "Co", "Sc", "Sc", "Sc", "Al", "As", "Ga", "Sc", "Sc", "Sc", "As", "As", "As", "Ga", "As", "Ga", "Ga", "Al", "Al", "As", "Al", "As", "Al", "As", "As", "Ga", "As", "Ga", "As", "Ga", "As", "Ga", "As", "Al", "Al", "Al", "Al", "As", "As", "As", "As", "Ga", "As", "Ga", "As", "Ga", "As", "Ga", "As", "Al", "Al", "Al", "Al", "As", "As", "As", "As", "Ga", "As", "Ga", "As", "Ga", "As", "Ga", "As", "Al", "Al", "Al", "Al", "As", "As", "As", "As", "Ga", "As", "Ga", "As", "Ga", "As", "Ga", "As", "As", "As", "As", "As", "Al", "Al", "Al", "Al", "Ga", "Ga", "Ga", "As", "As", "As", "Ga", "As", "Sc", "As", "Al", "As", "As", "Al", "Sc", "Sc", "Sc", "Sc", "As", "As", "Co", "Co", "Co", "Co", "Sc", "Sc", "Sc", "Sc", "Sc", "Co", "Co", "Co", "Co", "Co", "Sc", "Sc", "Sc", "Sc", "Sc", "Co", "Co", "Co", "Co", "Co", "Sc", "Sc", "Sc", "Sc", "Sc", "Co", "Co", "Co", "Co", "Co", "Sc", "Sc", "Sc", "Sc", "Sc", "Co", "Co", "Co", "Co", "Co", "Sc", "Sc", "Sc", "Sc", "Sc"], "cartesian_positions_angstrom": [[-4.71, -1.138, -15.621], [-4.636, -10.208, -15.534], [-8.719, -7.989, -15.486], [-4.632, -5.674, -15.381], [-8.601, -3.4, -15.285], [-5.998, -7.983, -14.608], [-9.959, -10.032, -14.584], [-2.019, -1.101, -14.526], [-9.99, -5.832, -14.5], [-5.894, -3.251, -14.544], [-3.214, -3.467, -13.811], [-3.632, -7.906, -13.711], [-7.344, -1.054, -13.681], [-7.278, -5.49, -13.599], [-4.785, -0.939, -13.361], [-4.407, -10.133, -13.223], [-8.157, -7.699, -13.175], [-8.729, -3.404, -12.668], [-4.488, -5.488, -12.751], [-7.5, -10.005, -12.271], [-10.094, -8.225, -12.045], [-1.046, -0.857, -11.887], [-5.438, -7.949, -11.85], [-3.504, -2.536, -11.543], [-6.391, -1.09, -11.295], [-7.724, -6.106, -10.886], [-6.009, -3.793, -10.514], [-1.966, -4.447, -10.298], [-10.141, -9.868, -10.054], [-4.152, -5.905, -10.064], [-6.17, -9.567, -9.874], [-3.997, -0.095, -9.937], [-0.31, 0.247, -9.712], [-1.958, -3.032, -8.16], [-5.975, -2.922, -8.146], [-8.082, -6.908, -8.18], [-9.988, -8.455, -7.995], [-8.029, -1.493, -8.029], [-6.161, -8.31, -7.824], [-3.942, -1.513, -7.966], [-4.04, -7.097, -7.957], [-8.029, -5.667, -6.022], [-10.037, -9.911, -6.022], [-4.015, -5.667, -6.022], [-6.022, -9.911, -6.022], [-4.015, 0.0, -6.022], [-6.022, -4.245, -6.022], [0.0, 0.0, -6.022], [-2.007, -4.245, -6.022], [-10.037, -8.5, -4.015], [-6.022, -8.5, -4.015], [-6.022, -2.833, -4.015], [-2.007, -2.833, -4.015], [-8.029, -7.089, -4.015], [-4.015, -7.089, -4.015], [-4.015, -1.422, -4.015], [-8.029, -1.422, -4.015], [-8.029, -5.667, -2.007], [-10.037, -9.911, -2.007], [-4.015, -5.667, -2.007], [-6.022, -9.911, -2.007], [-4.015, 0.0, -2.007], [-6.022, -4.245, -2.007], [0.0, 0.0, -2.007], [-2.007, -4.245, -2.007], [-10.037, -8.5, 0.0], [-6.022, -8.5, 0.0], [-6.022, -2.833, 0.0], [-2.007, -2.833, 0.0], [-8.029, -7.089, 0.0], [-4.015, -7.089, 0.0], [-4.015, -1.422, 0.0], [-8.029, -1.422, 0.0], [-8.029, -5.667, 2.007], [-10.037, -9.911, 2.007], [-4.015, -5.667, 2.007], [-6.022, -9.911, 2.007], [-4.015, 0.0, 2.007], [-6.022, -4.245, 2.007], [0.0, 0.0, 2.007], [-2.007, -4.245, 2.007], [-10.037, -8.5, 4.015], [-6.022, -8.5, 4.015], [-6.022, -2.833, 4.015], [-2.007, -2.833, 4.015], [-8.029, -7.089, 4.015], [-4.015, -7.089, 4.015], [-4.015, -1.422, 4.015], [-8.029, -1.422, 4.015], [-8.029, -5.667, 6.022], [-10.037, -9.911, 6.022], [-4.015, -5.667, 6.022], [-6.022, -9.911, 6.022], [-4.015, 0.0, 6.022], [-6.022, -4.245, 6.022], [0.0, 0.0, 6.022], [-2.007, -4.245, 6.022], [-8.019, -1.457, 7.978], [-4.028, -7.067, 8.032], [-4.0, -1.454, 8.03], [-8.039, -7.068, 8.087], [-10.056, -8.461, 7.979], [-1.97, -2.848, 8.016], [-6.049, -8.484, 8.041], [-6.011, -2.895, 8.084], [-3.946, -5.454, 9.888], [-0.135, -0.043, 9.925], [-4.04, 0.04, 9.962], [-10.154, -9.933, 9.969], [-1.788, -4.247, 10.037], [-5.989, -4.186, 10.17], [-7.779, -5.887, 10.317], [-6.095, -9.72, 10.226], [-9.049, -8.109, 11.569], [-3.59, -6.961, 11.832], [-2.007, -2.588, 11.855], [-7.899, -1.311, 12.05], [-4.047, -1.276, 12.06], [-3.64, -9.442, 12.173], [-6.086, -7.492, 12.734], [-5.871, -3.019, 12.659], [-6.074, -10.989, 12.798], [-9.851, -5.171, 12.935], [-9.652, -9.607, 13.611], [-7.155, -5.058, 13.85], [-7.355, 0.063, 13.873], [-3.233, -2.973, 13.85], [-2.904, -7.472, 14.007], [-7.363, -9.31, 14.03], [-8.686, -2.544, 14.592], [-4.6, -0.59, 14.697], [-4.465, -5.151, 14.712], [-8.6, -7.27, 14.89], [-4.674, -9.377, 14.942], [-5.902, -2.827, 15.442], [-6.015, -7.21, 15.553], [-1.966, -0.384, 15.539], [-1.965, -4.992, 15.561], [-10.097, -9.523, 15.802], [-3.263, -2.76, 16.443], [-7.291, -0.473, 16.498], [-7.337, -9.58, 16.59], [-3.242, -7.235, 16.627], [-7.292, -4.918, 16.587], [-4.615, -0.465, 17.372], [-4.579, -9.55, 17.436], [-8.63, -7.247, 17.418], [-4.648, -4.993, 17.331], [-8.621, -2.716, 17.288], [-1.938, -4.948, 18.246], [-5.903, -2.693, 18.22], [-1.936, -0.505, 18.218], [-9.959, -9.564, 18.359], [-5.959, -7.263, 18.22], [-3.257, -2.72, 19.094], [-7.262, -0.501, 19.121], [-7.276, -9.543, 19.134], [-3.267, -7.245, 19.17], [-7.283, -4.969, 19.108], [-8.615, -7.237, 19.964], [-4.616, -4.996, 19.954], [-8.592, -2.712, 19.974], [-4.558, -0.474, 20.028], [-4.626, -9.559, 19.935], [-1.93, -5.0, 20.843], [-5.878, -2.74, 20.877], [-1.902, -0.474, 20.886], [-9.976, -9.504, 20.926], [-5.922, -7.254, 20.849], [-7.303, -9.487, 21.705], [-3.275, -7.254, 21.69], [-7.295, -4.969, 21.675], [-3.241, -2.751, 21.671], [-7.209, -0.512, 21.709]]}, "structure_relaxed_in_r2scan": {"lattice_angstrom": [[-8.029, 0.0, 0.0], [-4.015, -11.333, 0.0], [4.034, 2.963, 38.042]], "species": ["Co", "Co", "Co", "Co", "Co", "Sc", "Sc", "Sc", "Sc", "Sc", "Co", "Co", "Co", "As", "As", "Al", "Co", "Sc", "Sc", "Sc", "Al", "As", "Ga", "Sc", "Sc", "Sc", "As", "As", "As", "Ga", "As", "Ga", "Ga", "Al", "Al", "As", "Al", "As", "Al", "As", "As", "Ga", "As", "Ga", "As", "Ga", "As", "Ga", "As", "Al", "Al", "Al", "Al", "As", "As", "As", "As", "Ga", "As", "Ga", "As", "Ga", "As", "Ga", "As", "Al", "Al", "Al", "Al", "As", "As", "As", "As", "Ga", "As", "Ga", "As", "Ga", "As", "Ga", "As", "Al", "Al", "Al", "Al", "As", "As", "As", "As", "Ga", "As", "Ga", "As", "Ga", "As", "Ga", "As", "As", "As", "As", "As", "Al", "Al", "Al", "Al", "Ga", "Ga", "Ga", "As", "As", "As", "Ga", "As", "Sc", "As", "Al", "As", "As", "Al", "Sc", "Sc", "Sc", "Sc", "As", "As", "Co", "Co", "Co", "Co", "Sc", "Sc", "Sc", "Sc", "Sc", "Co", "Co", "Co", "Co", "Co", "Sc", "Sc", "Sc", "Sc", "Sc", "Co", "Co", "Co", "Co", "Co", "Sc", "Sc", "Sc", "Sc", "Sc", "Co", "Co", "Co", "Co", "Co", "Sc", "Sc", "Sc", "Sc", "Sc", "Co", "Co", "Co", "Co", "Co", "Sc", "Sc", "Sc", "Sc", "Sc"], "cartesian_positions_angstrom": [[-4.706, -1.167, -15.622], [-4.644, -10.204, -15.538], [-8.722, -7.986, -15.48], [-4.582, -5.672, -15.393], [-8.62, -3.389, -15.35], [-5.988, -8.003, -14.625], [-9.968, -10.043, -14.579], [-2.011, -1.157, -14.539], [-9.998, -5.834, -14.498], [-5.884, -3.288, -14.531], [-3.19, -3.512, -13.842], [-3.629, -7.905, -13.726], [-7.378, -1.04, -13.709], [-7.3, -5.523, -13.525], [-4.81, -0.941, -13.382], [-4.415, -10.138, -13.234], [-8.119, -7.769, -13.167], [-8.76, -3.411, -12.701], [-4.472, -5.504, -12.724], [-7.423, -10.072, -12.355], [-10.078, -8.266, -12.065], [-1.058, -0.873, -11.912], [-5.5, -7.952, -11.858], [-3.505, -2.521, -11.597], [-6.376, -1.079, -11.31], [-7.732, -6.046, -10.848], [-5.982, -3.783, -10.499], [-1.952, -4.418, -10.298], [-10.146, -9.847, -10.053], [-4.161, -5.898, -10.066], [-6.204, -9.603, -9.876], [-4.016, -0.096, -9.929], [-0.302, 0.267, -9.726], [-1.96, -3.016, -8.17], [-5.971, -2.905, -8.151], [-8.087, -6.904, -8.153], [-9.995, -8.451, -8.004], [-8.024, -1.484, -8.03], [-6.162, -8.317, -7.851], [-3.942, -1.499, -7.943], [-4.041, -7.095, -7.953], [-8.029, -5.667, -6.022], [-10.037, -9.911, -6.022], [-4.015, -5.667, -6.022], [-6.022, -9.911, -6.022], [-4.015, 0.0, -6.022], [-6.022, -4.245, -6.022], [0.0, 0.0, -6.022], [-2.007, -4.245, -6.022], [-10.037, -8.5, -4.015], [-6.022, -8.5, -4.015], [-6.022, -2.833, -4.015], [-2.007, -2.833, -4.015], [-8.029, -7.089, -4.015], [-4.015, -7.089, -4.015], [-4.015, -1.422, -4.015], [-8.029, -1.422, -4.015], [-8.029, -5.667, -2.007], [-10.037, -9.911, -2.007], [-4.015, -5.667, -2.007], [-6.022, -9.911, -2.007], [-4.015, 0.0, -2.007], [-6.022, -4.245, -2.007], [0.0, 0.0, -2.007], [-2.007, -4.245, -2.007], [-10.037, -8.5, 0.0], [-6.022, -8.5, 0.0], [-6.022, -2.833, 0.0], [-2.007, -2.833, 0.0], [-8.029, -7.089, 0.0], [-4.015, -7.089, 0.0], [-4.015, -1.422, 0.0], [-8.029, -1.422, 0.0], [-8.029, -5.667, 2.007], [-10.037, -9.911, 2.007], [-4.015, -5.667, 2.007], [-6.022, -9.911, 2.007], [-4.015, 0.0, 2.007], [-6.022, -4.245, 2.007], [0.0, 0.0, 2.007], [-2.007, -4.245, 2.007], [-10.037, -8.5, 4.015], [-6.022, -8.5, 4.015], [-6.022, -2.833, 4.015], [-2.007, -2.833, 4.015], [-8.029, -7.089, 4.015], [-4.015, -7.089, 4.015], [-4.015, -1.422, 4.015], [-8.029, -1.422, 4.015], [-8.029, -5.667, 6.022], [-10.037, -9.911, 6.022], [-4.015, -5.667, 6.022], [-6.022, -9.911, 6.022], [-4.015, 0.0, 6.022], [-6.022, -4.245, 6.022], [0.0, 0.0, 6.022], [-2.007, -4.245, 6.022], [-8.017, -1.444, 7.977], [-4.019, -7.065, 8.027], [-3.995, -1.452, 8.017], [-8.034, -7.059, 8.065], [-10.041, -8.465, 7.998], [-1.97, -2.844, 8.028], [-6.046, -8.482, 8.051], [-6.01, -2.887, 8.091], [-3.946, -5.458, 9.904], [-0.128, -0.025, 9.935], [-4.024, 0.025, 9.97], [-10.128, -9.952, 9.973], [-1.782, -4.25, 10.032], [-5.989, -4.182, 10.158], [-7.784, -5.877, 10.312], [-6.094, -9.718, 10.236], [-8.994, -8.141, 11.583], [-3.495, -6.992, 11.784], [-1.973, -2.605, 11.859], [-7.879, -1.305, 12.043], [-4.025, -1.308, 12.063], [-3.626, -9.414, 12.223], [-6.04, -7.529, 12.76], [-5.88, -3.034, 12.655], [-6.053, -11.04, 12.852], [-9.861, -5.169, 12.995], [-9.626, -9.637, 13.606], [-7.119, -5.11, 13.77], [-7.318, 0.044, 13.888], [-3.198, -2.984, 13.86], [-3.02, -7.448, 14.046], [-7.349, -9.324, 14.051], [-8.679, -2.565, 14.606], [-4.593, -0.578, 14.702], [-4.478, -5.129, 14.716], [-8.613, -7.268, 14.868], [-4.665, -9.392, 14.951], [-5.893, -2.804, 15.492], [-5.998, -7.226, 15.595], [-1.955, -0.386, 15.551], [-1.994, -4.976, 15.594], [-10.068, -9.482, 15.804], [-3.263, -2.743, 16.45], [-7.286, -0.471, 16.488], [-7.321, -9.561, 16.59], [-3.258, -7.22, 16.618], [-7.294, -4.931, 16.533], [-4.624, -0.462, 17.364], [-4.587, -9.533, 17.441], [-8.633, -7.236, 17.4], [-4.644, -4.979, 17.337], [-8.625, -2.716, 17.289], [-1.94, -4.95, 18.232], [-5.931, -2.706, 18.209], [-1.935, -0.493, 18.213], [-9.972, -9.548, 18.338], [-5.966, -7.239, 18.234], [-3.27, -2.718, 19.11], [-7.277, -0.482, 19.1], [-7.291, -9.529, 19.129], [-3.288, -7.243, 19.163], [-7.299, -4.971, 19.075], [-8.644, -7.234, 19.962], [-4.619, -4.977, 19.962], [-8.628, -2.711, 19.97], [-4.577, -0.478, 20.007], [-4.634, -9.546, 19.94], [-1.953, -4.987, 20.838], [-5.918, -2.745, 20.868], [-1.923, -0.466, 20.893], [-9.98, -9.501, 20.915], [-5.952, -7.233, 20.856], [-7.324, -9.488, 21.699], [-3.306, -7.249, 21.695], [-7.333, -4.962, 21.662], [-3.262, -2.726, 21.71], [-7.242, -0.507, 21.682]]}}], "notes_on_the_results": {"notes": ["in cells 1 and 3 the two interfaces together are rich in the semiconductor's anions, as the search could choose among a face's endings and add atoms; a real contact with fewer to draw on could have another barrier", "in all of its cells the two crystals have mixed, so the interface isn't abrupt: the barrier there is that of the mixed layer found, and not of the contact's own crystal and face, and the interface energy includes the heat of that reaction, as far as this thin cell and short search let it go", "the search could add or remove atoms at the chemical potentials given, as if from a reservoir, and the interface energy includes what that gained; had the two crystals been their only source, with pure elements left over or the alloy's proportions shifted, the same cells would give 0.29 J/m², or less if those elements reacted in turn"]}, "run_times": ["structure search with the learned potential PET-MAD, 5 runs (96 to 191 atoms): 424 to 1,013 s each on 16 vCPUs (AMD EPYC).", "r²SCAN relaxation in our DFT code, 3 runs (96 to 174 atoms): 163 to 255 s each on 16 vCPUs (AMD EPYC, Intel Xeon).", "r²SCAN single point in our DFT code (148 atoms): 565 s on 60 vCPUs (Intel Xeon).", "r²SCAN single point in our DFT code (96 atoms): 187 s on 16 vCPUs (AMD EPYC).", "r²SCAN single point in our DFT code (174 atoms): 123 s on 60 vCPUs (Intel Xeon)."]}